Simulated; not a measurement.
{"formula": "SrSe", "space_group": "P6_3/mmc", "property": "Bader charges", "method": {"name": "r²SCAN+rVV10, with Bader's analysis of the density", "program": "our DFT code", "known_error": "In our tests on over 100 crystals, our DFT code's and VASP's mean charges of an element differed by 0.01 e in the median, and by about 0.3 e at most, in perchlorates, where our DFT code's match a calculation with all the electrons."}, "notes": ["A Bader charge is not an oxidation state: in a salt it's usually smaller, and in an alloy it also counts how the atoms share the space.", "Our own script averages the atoms' charges, and gives any maximum of the density on a bond between two like atoms of a non-metal or metalloid to those atoms.", "The remaining notes are on the crystal's structure and ground state.", "The gap in r²SCAN+rVV10 is typically 20 to 30% too narrow, by our tests."], "values": {"mean_charges_e": {"Sr": 1.5, "Se": -1.5}, "mean_basin_volumes_Å3": {"Sr": 19.7, "Se": 41.9}}, "structure": {"cell": {"a": 4.329, "c": 7.586}, "sites": [["Sr", "2a", 0, 0, 0], ["Se", "2c", "1/3", "2/3", 0.25]], "relaxed_in": "r²SCAN+rVV10", "starting_structure": "a calculated one from the Alexandria database"}, "ground_state": {"method": "r²SCAN+rVV10", "program": "our DFT code", "energy_above_hull_meV_per_atom": 96, "magnetic_order": "none"}, "notes_on_the_results": {"notes": ["The remaining notes are on the crystal's structure and ground state.", "The crystal lies 96 meV per atom above another structure of this formula, a measured one (COD 9008729) in space group Fm-3m."]}, "run_times": {"this_property": ["Our DFT code, r²SCAN+rVV10 single point with Bader charges (4 atoms, 405 k-points): 5 s on 4 vCPUs (AMD EPYC)."]}}